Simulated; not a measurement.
{"formula": "RhIr2Pd", "space_group": "R-3m", "property": "optical response and colour of a metal", "method": {"name": "r²SCAN", "program": "dft", "known_error": "In our tests on 21 metals, its reflectance near 633 nm missed the measured one by 4 percentage points in the median, but by 19 to 28 in copper, TiN and AuAl₂, and in an earlier test by 38 in VN."}, "notes": ["The spectrum is that of independent particles, without local fields or spin–orbit coupling. The free electrons' damping isn't calculated, but taken as 0.1 eV. The transitions between bands are smeared by 0.1 eV, and their lifetimes, which would smooth peaks and dips, are left out.", "A reflectance is a flat surface's at normal incidence, and the colour is that of its mirror reflection in daylight. They and ε are means over polarisations. The film is free-standing and has that mean ε, and the sunlight is AM1.5G. The sphere is far smaller than the wavelength, and a value for a range is a mean over photon energy.", "The lowest plasmon is taken as the first energy at which ε₁ rises through zero with an ε₂ under 2, or under 5 if that zero is sharp."], "values": {"unscreened_plasma_energy_of_free_electrons_eV": 7.54, "least_unscreened_plasma_energy_over_polarisations_eV": 6.85, "polarisation_of_plasmon_and_onset": "across c", "lowest_plasmon_eV": null, "interband_onset_eV": null, "reflectance_percent": {"450 nm": 74, "550 nm": 78, "633 nm": 79, "650 nm": 80}, "permittivity_at_633_nm": {"ε1": -30, "ε2": 30}, "interband_ε2": {"0.5 eV": 266, "0.75 eV": 129, "1 eV": 75, "1.25 eV": 48, "1.5 eV": 39, "2 eV": 28, "3 eV": 15, "5 eV": 4.3}, "plasmonic_quality_−ε1/ε2_at_633_nm": 1.0, "colour_CIELAB": {"L*": 91, "a*": 0, "b*": 3, "C*": 3}, "sunlight_absorbed_by_an_opaque_piece_percent": 18, "daylight_through_a_10_nm_film_percent": 12, "width_of_hyperbolic_range_eV": 0.0, "absorption_of_a_small_sphere_in_water_um2_per_um3": {"400 to 700 nm": 7.9, "700 to 1350 nm": 1.5}, "mean_interband_ε2_from_800_to_2500_nm": 96}, "structure": {"cell": {"a": 2.719, "c": 26.635}, "sites": [["Rh", "3a", 0, 0, 0], ["Ir", "6c", 0, 0, 0.2521], ["Pd", "3b", 0, 0, 0.5]], "relaxed_in": "r²SCAN", "starting_structure": "a calculated one from the Alexandria database"}, "ground_state": {"method": "r²SCAN", "program": "dft", "energy_above_hull_meV_per_atom": 67, "magnetic_order": "none"}, "notes_on_the_results": {"notes": ["The free electrons' plasma energy is 7.54 eV (7.9 across c and 6.8 along c). The plasmon is given for light polarised across c, where the crystal conducts best. That polarisation's ε₁ first rises through zero at 8.43 eV, but with an ε₂ of 2.7 that is too damped to count as a plasmon. With such a loss a zero counts only if its width is under a fifth of its energy, and this one's width is 4.26 eV. That polarisation has no plasmon up to 24 eV.", "For light polarised across c, the ε₂ of the transitions between bands is already over 1 at 0.3 eV, the lowest energy that is looked at, so no onset is given.", "At 633 nm, depending on the polarisation, it reflects 78% across c and 82% along c, a contrast of 3 points by the unrounded values.", "The absorption of a small sphere of it in water has no strong, clear peak between 0.5 and 5 eV, but rises to 84 μm² per μm³ by 5 eV. The sphere's plasmon needs ε₁ near −3.5 and a small ε₂.", "From 7.87 eV to 8 eV, the highest that is looked at, ε₁ is negative for one polarisation and positive for another. But to count as hyperbolic it has to be larger in size than ε₂ in both, and no such range is 0.05 eV wide. Within that stretch it comes nearest at 7.96 eV, where ε is −0.32 + 2.9i across c and 0.17 + 2.4i along c."]}, "run_times": {"this_property": ["r²SCAN single point with independent-particle optics (4 atoms, 1,024 k-points, 77 bands, k·p interpolation between the k-points): 1.9 min on 4 vCPUs (Intel Xeon)."]}}